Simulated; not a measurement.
{"formula": "C12H18AgN5O3S", "space_group": "Pmn2_1", "property": "band gap under pressure", "method": {"name": "r²SCAN+rVV10, from cells of slightly less and more volume with the shape and atoms relaxed, at 0 K", "program": "dft", "known_error": "In our tests of r²SCAN on nine mostly stiff crystals without moments, the gap's dE/d ln V was on average 1.0 eV from the measured one and its dE/dP 7 meV per GPa, though a soft crystal's error per GPa can be many times that."}, "notes": ["Its molecules, chains or layers are only weakly bound to one another, so the modulus, and any slope per GPa, is rough.", "The remaining notes are on the crystal's structure and ground state.", "r²SCAN+rVV10 puts Cu's and Ag's filled d levels too high, so such a compound's gap is typically 0.6 to 1.1 eV too narrow, and can close."], "caution": "Some of these results are doubtful; see the notes after them.", "values": {"gap_slope_with_pressure_meV_per_GPa": null, "gap_slope_with_log_volume_eV": null, "least_direct_gap_slope_with_log_volume_eV": null, "hydrostatic_bulk_modulus_GPa": 22.9}, "structure": {"cell": {"a": 6.57, "b": 13.083, "c": 8.268}, "sites": [["Ag", "2a", 0, 0.1117, 0.0111], ["C", "2a", 0, 0.3505, 0.5873], ["C", "2a", 0, 0.5426, 0.437], ["C", "2a", 0, 0.8528, 0.9512], ["C", "2a", 0, 0.8768, 0.543], ["C", "4b", 0.1838, 0.3978, 0.5469], ["C", "4b", 0.1804, 0.772, 0.7358], ["C", "4b", 0.1842, 0.4924, 0.4729], ["C", "4b", 0.1831, 0.955, 0.7605], ["O", "2a", 0, 0.1532, 0.5429], ["O", "4b", 0.1851, 0.2202, 0.7744], ["N", "2a", 0, 0.6378, 0.3726], ["N", "2a", 0, 0.7667, 0.8379], ["N", "2a", 0, 0.9522, 0.8634], ["N", "4b", 0.1865, 0.8698, 0.6431], ["H", "2a", 0, 0.8155, 0.4544], ["H", "2a", 0, 0.9507, 0.4822], ["H", "4b", 0.1358, 0.849, 0.0264], ["H", "4b", 0.1312, 0.672, 0.3382], ["H", "4b", 0.1792, 0.7087, 0.6499], ["H", "4b", 0.1872, 0.0272, 0.6947], ["H", "4b", 0.1732, 0.4709, 0.9416], ["H", "4b", 0.1733, 0.6401, 0.0721], ["H", "4b", 0.1842, 0.0524, 0.3389], ["H", "4b", 0.1838, 0.2316, 0.3116], ["S", "2a", 0, 0.2284, 0.6749]], "relaxed_in": "r²SCAN+rVV10", "starting_structure": "a measured one from the Crystallography Open Database"}, "ground_state": {"method": "r²SCAN+rVV10", "program": "dft", "energy_above_hull_meV_per_atom": 224, "band_gap_eV": 3.68, "magnetic_order": "none"}, "notes_on_the_results": {"notes": ["With 2% less and more volume (steps of 0.02 in ln V), and the shape and atoms relaxed, the pressure changes by +0.49 and −0.42 GPa, which is a bulk modulus of 22.9 GPa. Each 1% of volume changes a by 0.12%, b by 0.41% and c by 0.47%.", "The r²SCAN+rVV10 gap changes by −17 meV when squeezed and by −63 meV when stretched. Those make no single slope. The squeezed side alone gives a dE/d ln V of 0.87 eV and the stretched side −3.17, and neither counts as a result.", "The least direct gap changes by +44 meV when squeezed and by −70 meV when stretched. Those make no single slope. The squeezed side alone gives a dE/d ln V of −2.20 eV and the stretched side −3.52, and neither counts as a result.", "Its elastic constants didn't settle whether the structure is mechanically stable, and these results are for it with its symmetry kept.", "The remaining notes are on the crystal's structure and ground state.", "Its volume ends 5% smaller than in the measured structure from which it began. The calculation leaves out thermal and zero-point expansion."]}, "run_times": {"this_property": ["r²SCAN+rVV10 relaxation in a fixed cell, 6 runs (80 atoms, 48 k-points): from 35 s (2 steps) to 1.7 min (9 steps) on 16 vCPUs (AMD EPYC), summing to 6.1 min.", "r²SCAN+rVV10 single point with band energies, 3 runs (80 atoms, 18 k-points): from 24 s (bands at 34 k-points) to 39 s (bands at 33 k-points) on 16 vCPUs (AMD EPYC), summing to 90 s.", "Together these used 2.0 vCPU-hours."]}}